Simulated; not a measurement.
{"compound": "Pb(C9H16NS2)2", "formula": "C18H32N2PbS4", "g_per_mol": 611.9, "ligands_with_charges_guessed_from_their_bond_lengths": {"C9H16NS2": "CCN(C(=S)[S-])C1CCCCC1, bound by 2 S"}, "crystal": "The start is a measured structure (at 298 K, Baba et al., 2001, doi:10.1107/S1600536800020146; COD 2200064). As it's used here, it's in P-1 and is made of molecules, with 2 C18H32N2PbS4 in a primitive cell.", "method": "Plane-wave PAW DFT in VASP 6.6.1, at 520 eV, without spin–orbit coupling. rev-vdW-DF2 relaxed the crystal, with its cell and in its starting symmetry unless a mode at Γ proved clearly unstable, and the free molecule. r²SCAN-D4, r²SCAN+rVV10 and, in all but the dearest crystals, PBE0-D4 are single points on those structures. The compound is taken to stay this crystal and to evaporate whole: melting, other crystal forms, the loss of a ligand and decomposition weren't calculated, so a value doesn't show that it can be sublimed. Each molecule is in a cube that keeps it over 9 Å from its images, with a dipole correction. The crystal's k-mesh is 2×2×2 for its energies, in a primitive cell of 9.7×10.1×11.4 Å, and repeats over at least 10.5 Å for its relaxation. PBE0's exact exchange is cut off at 7 Å in both phases. No larger or smaller molecule was tried in the vapour. Every method shares rev-vdW-DF2's harmonic vibrations. The crystal has no thermal expansion or disorder, which overstates the entropy of sublimation and the pressure. The gas is ideal, with one conformer and any mirror image. Above its melting point the real pressure is the liquid's, which is lower. The vibrations come from finite differences, of 0.007 Å in the gas and 0.007 Å in the crystal, in a cell of 228 atoms at one k-point, with Phonopy and no dipole–dipole correction. Imaginary modes count as real, and none as under 8 cm⁻¹. By our own approximation, each group that can turn has a weak further spring, so that its entropy tends to a free rotor's and doesn't grow without limit.", "known_errors": ["In a check against measurements, rev-vdW-DF2 met our marks for enthalpies and temperatures, but missed our mark for changes between like compounds. They're mostly halides, carbonyls, cyclopentadienyls and β-diketonates, with no amide or alkoxide. Some vibrations, single points and gases' shapes were redone after its first scores.", "On 69 measured crystals the enthalpy's mean error was 13% in rev-vdW-DF2, 13% in r²SCAN-D4, 19% in r²SCAN+rVV10 and 11% in PBE0-D4, with biases of +8%, +3%, +17% and +3%. Part of that is the measurements', as two of one compound differ by 13% on average, in the 39 that have several. In rev-vdW-DF2 the change between 92 like pairs was off by 14 kJ/mol (81% of its mean size), with the right sign in 40 of the 53 changes of 10 kJ/mol or more.", "On 29, the kelvins at which a measured pressure is reached were off by 8%, 12%, 8% and 12%, in that order of methods, and the pressures by a mean 1.0, 1.6, 1.0 and 1.7 powers of ten. For the 16 metal-organics, hypothetical packings included, log10 of the calculated pressure over the measured one averaged +1.2, +1.9, +0.1 and +2.4, and 9 M(acac)3's entropies of sublimation were 12 to 20% too high, which r²SCAN+rVV10's high enthalpies offset.", "Hypothetical packings were off by 24% in 25 enthalpies and 15% in 6 temperatures, in rev-vdW-DF2. The worst temperature, ZrBr4's, was off by -44%.", "A second DFT program, our DFT code, repeated 44 early crystals' static energies on the same structures. It differed by a mean 1.5% in r²SCAN+rVV10, but was always lower in rev-vdW-DF2: by 4 to 7% for compounds with carbon, and by up to 18% for halides.", "In small crystals, 680 eV (six tested) or finer grids (five) moved the static energies by 0.6% at most. Another 3 Å on the least vacuum and the mesh's least repeat (eleven) moved them by up to 0.3%, or 2% in SbI3. A larger cell for the vibrations moved six crystals' entropies by up to 1.6%, and their lowest optical modes by up to 7%, but in 39 whose first cell had forces of over 0.04 eV/Å it moved the entropy by up to 6%, and in 17 of those a low mode by 10 to 58%. ", "For a random 30 early molecules of over 35 atoms, a longer search of the gas's shapes, from another seed, gained at most 0.6 kJ/mol (0.3% of the static energy). "], "spin": {"net_unpaired_electrons": "0", "about": "No other spin of the crystal's own molecule was calculated."}, "sublimation": [{"change": "Pb(C9H16NS2)2, crystal → Pb(C9H16NS2)2, gas", "static_energy_kJ_per_mol": {"rev-vdW-DF2": 200.3, "r²SCAN-D4": 177.4, "r²SCAN+rVV10": 202.1, "PBE0-D4": 181.9, "range": "24.7 kJ/mol, 13% of their mean size"}, "enthalpy_at_298_K_kJ_per_mol": {"rev-vdW-DF2": 198.0, "r²SCAN-D4": 175.1, "r²SCAN+rVV10": 199.8, "PBE0-D4": 179.6, "range": "24.7 kJ/mol, 13% of their mean size"}, "entropy_at_298_K_and_1_bar_J_per_mol_K": 277, "zero_point_change_kJ_per_mol": -1.6}], "vapour_pressure_over_the_crystal": {"°C": [25, 275, 325, 375], "log10_Pa": {"r²SCAN-D4": [-11.2, 2.6, 4.0, 5.1], "r²SCAN+rVV10": [-15.5, 0.3, 1.8, 3.2], "PBE0-D4": [-12.0, 2.2, 3.6, 4.8]}, "K_at_which_it_is_133_Pa_(1_Torr)": {"rev-vdW-DF2": 602, "r²SCAN-D4": 531, "r²SCAN+rVV10": 608, "PBE0-D4": 545, "range": "77 K, 13% of their mean size"}}, "parts_of_the_first_static_energy_kJ_per_mol": {"parting_the_rigid_molecules_in_rev-vdW-DF2": 219.7, "their_relaxing_in_the_gas_in_rev-vdW-DF2": -19.4, "the_D4_term_of_r²SCAN-D4": 106.4, "the_D4_term_of_PBE0-D4": 184.2}, "in_rev-vdW-DF2": {"mean_bonds_Å": {"measured": {"Pb–S": 2.783}, "relaxed_crystal": {"Pb–S": 2.827}, "gas": {"Pb–S": 2.79}}, "crystal": {"density_g_per_cm3": 1.86, "short_contacts_between_molecules_Å": {"S···H": 2.73, "H···H": 2.09, "S···S": 3.67, "Pb···S": 3.43}, "lowest_optical_modes_at_Γ_cm-1": "26 29 32 34 38 44 48 50 50 57 58 59", "space_group": "P-1", "hall_symbol": "-P 1", "cell_Å_and_degrees": [9.746, 10.06, 11.41, 95.96, 95.867, 98.396], "fractional_sites": "Pb 0.2684 0.5832 0.0176; S 0.2731 0.6891 0.2514; S 0.0114 0.6670 0.0854; S 0.5598 0.6898 0.0197; S 0.3260 0.8192 0.9167; N 0.0213 0.6957 0.3226; N 0.5884 0.8708 0.8633; C 0.0936 0.6848 0.2280; C 0.5011 0.8001 0.9269; C 0.1563 0.8656 0.4835; C 0.5078 0.9223 0.6597; C 0.0943 0.7174 0.4441; C 0.5405 0.9725 0.7920; C 0.5959 0.6019 0.4005; C 0.9855 0.8094 0.7433; C 0.6551 0.4958 0.3231; C 0.6447 0.7439 0.3689; C 0.8821 0.6853 0.7614; C 0.9828 0.9278 0.8384; C 0.8149 0.5266 0.3360; C 0.8046 0.7779 0.3830; C 0.7343 0.7194 0.7653; C 0.8355 0.9646 0.8365; C 0.8665 0.6707 0.3089; C 0.7331 0.8417 0.8582; H 0.2020 0.8785 0.5770; H 0.0755 0.9309 0.4746; H 0.2391 0.8992 0.4294; H 0.4621 0.9991 0.6135; H 0.4324 0.8275 0.6442; H 0.6023 0.9044 0.6194; H 0.1777 0.6542 0.4478; H 0.0188 0.6811 0.5036; H 0.6209 0.0633 0.8072; H 0.4471 0.0020 0.8273; H 0.4807 0.5802 0.3900; H 0.6316 0.5968 0.4951; H 0.9563 0.8410 0.6552; H 0.0921 0.7845 0.7438; H 0.6125 0.4951 0.2290; H 0.6214 0.3931 0.3461; H 0.6022 0.8196 0.4257; H 0.6028 0.7510 0.2762; H 0.9174 0.6476 0.8454; H 0.8801 0.6011 0.6904; H 0.0167 0.8993 0.9266; H 0.0574 0.0174 0.8253; H 0.8579 0.4533 0.2767; H 0.8561 0.5160 0.4281; H 0.8382 0.8783 0.3550; H 0.8440 0.7832 0.4781; H 0.6947 0.7432 0.6769; H 0.6622 0.6315 0.7850; H 0.8059 0.9969 0.7489; H 0.8333 0.0509 0.9038; H 0.8332 0.6773 0.2146; H 0.7673 0.8139 0.9466"}, "gas": {"Pb(C9H16NS2)2": {"search": "The learned potential OrbMol-v2 relaxed 72 shaken starts, with any groups turned, and no other isomer tried. DFT relaxed the shape that it has in the crystal's start, and the potential's lowest. The second ended lower, by 6.9 kJ/mol.", "ligand_atoms_at_bonding_distance": "Pb has 4 S", "dipole_D": 5.25, "symmetry_within_0.3_Å": {"symmetry_number": 1, "is_chiral": true}, "lowest_modes_cm-1": "13 17 25 29 40 54 56 70 77 80 94 100", "structure_Å": "Pb -1.332 -1.491 -1.522; S -0.985 -1.053 1.117; S -2.833 0.721 -0.425; S 1.420 -2.351 -1.402; S 0.494 0.454 -1.866; N -1.789 1.364 1.945; N 2.916 -0.190 -0.927; C -1.874 0.434 0.965; C 1.729 -0.667 -1.370; C -1.827 3.688 1.014; C 4.843 -1.681 -1.502; C -2.543 2.624 1.845; C 3.941 -1.110 -0.409; C -0.221 1.501 5.990; C 4.306 3.660 0.500; C 0.691 1.906 4.828; C -1.149 0.352 5.587; C 2.922 3.159 0.924; C 4.618 3.260 -0.945; C -0.124 2.278 3.584; C -1.964 0.704 4.337; C 2.796 1.645 0.729; C 4.514 1.742 -1.143; C -1.033 1.111 3.187; C 3.125 1.258 -0.721; H -0.877 3.992 1.476; H -2.467 4.580 0.924; H -1.623 3.307 0.003; H 4.244 -2.226 -2.244; H 5.563 -2.385 -1.058; H 5.406 -0.889 -2.015; H -2.717 2.983 2.871; H -3.523 2.396 1.401; H 3.421 -1.927 0.115; H 4.534 -0.556 0.333; H 0.381 1.216 6.868; H -0.830 2.373 6.294; H 5.072 3.225 1.171; H 4.371 4.754 0.616; H 1.365 1.063 4.581; H 1.336 2.751 5.119; H -1.826 0.091 6.416; H -0.544 -0.550 5.378; H 2.148 3.666 0.318; H 2.723 3.423 1.977; H 3.905 3.764 -1.624; H 5.625 3.604 -1.233; H 0.543 2.530 2.743; H -0.725 3.179 3.806; H -2.579 -0.153 4.016; H -2.656 1.535 4.569; H 3.487 1.123 1.417; H 1.775 1.296 0.962; H 5.299 1.248 -0.541; H 4.696 1.476 -2.197; H -0.380 0.250 2.963; H 2.392 1.761 -1.374"}}}, "doubts": ["Some of these results are doubtful; see the notes after them."], "notes_on_the_results": {"doubts": ["Free Pb(C9H16NS2)2 has 1 mode under 15 cm⁻¹ in size. Unless it's only a group's turning, such a mode swings too far in the harmonic model, and each may overstate the pressure two to four times."]}, "run_times": ["r²SCAN single point on a molecule, to choose its spin, in VASP (57 atoms): 86 s on 16 vCPUs (AMD EPYC).", "rev-vdW-DF2 relaxation of a crystal and its cell in VASP (114 atoms): 1,066 s on 16 vCPUs (AMD EPYC).", "rev-vdW-DF2 force constants of a crystal by finite differences in VASP, 9 runs (228 atoms): 2,570 to 4,976 s each on 32 vCPUs (AMD EPYC, Intel Xeon).", "phonons and free energies from the force constants, in Phonopy (114 atoms): 5 s on 4 vCPUs (Intel Xeon).", "single points on a crystal, up to r²SCAN+rVV10, in VASP (114 atoms): 917 s on 16 vCPUs (AMD EPYC).", "single points on a crystal, up to PBE0, in VASP (114 atoms): 3,340 s on 32 vCPUs (AMD EPYC).", "rev-vdW-DF2 single point on a molecule in its crystal's shape, in VASP (57 atoms): 266 s on 16 vCPUs (AMD EPYC).", "a search of a molecule's shapes, with the learned potential OrbMol-v2 (57 atoms): 441 s on 8 vCPUs (AMD EPYC).", "rev-vdW-DF2 relaxation of a molecule in VASP, 2 runs (57 atoms): 1,254 to 2,225 s each on 16 vCPUs (Intel Xeon).", "rev-vdW-DF2 force constants of a molecule by finite differences in VASP, 11 runs (57 atoms): 2,033 to 5,731 s each on 16 vCPUs (AMD EPYC, Intel Xeon).", "single points on a molecule, up to r²SCAN+rVV10, in VASP (57 atoms): 475 s on 16 vCPUs (Intel Xeon).", "single points on a molecule, up to PBE0, in VASP (57 atoms): 1,217 s on 16 vCPUs (Intel Xeon)."]}